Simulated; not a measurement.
{"material": "amorphous Ta₇₄Hf₂₆ oxide", "family": "optical oxide films and glasses", "design": {"base": "Ta", "second": "Hf", "second_percent": 26, "third": null, "third_percent": 0, "fourth": null, "fourth_percent": 0}, "nominal_atomic_percent": {"Hf": 7.72, "O": 70.33, "Ta": 21.96}, "method": "One cell of this glass, which learned potentials quenched from the melt and DFT then relaxed. One cell's values scatter about the glass's. Springs kept the hot anions from pairing. So fast a quench leaves more disorder than a real glass has, and the composition may really crystallise or unmix. VASP then calculated the cells in r²SCAN+rVV10 at one k-point, without spin. A cell counts as relaxed if no force is over 0.15 eV/Å. A learned potential proposes how the ions follow a strain or a field, and directions in which it slides are pinned. That can leave one cell's modulus a fifth too high. The moduli are Voigt's averages, an upper bound. Neighbours are counted within 1.32 times the cation's usual distance to its three nearest anions, and their means are over the cations. The mean bond length averages each kind of bond's median. The formation energy is from the elements' crystals and molecules, whose runs had their own cutoff and k-meshes, with no correction. The electrons' responses are plain r²SCAN's. The spectrum is of independent electrons on a finer mesh, with the empty bands raised by HSE06's shift. Tauc's line is fitted where α is 30,000 to 200,000 per cm, and no gap is given where it ends well below the cells' lowest transitions. The index is at 633 nm, from ε∞ in a finite field, with that spectrum's dispersion.", "check_against_measurements": {"summary": "Against measurements on dense films and bulk glasses of oxides and oxynitrides, this method's mean error, and its root-mean-square error in a change, were: density 1% low and 5% (45 cases); Young's modulus 18% low and 21% (29 cases); index 1% high and 3% (34 cases); dielectric constant κ 3% low and 37% (76 cases); Tauc gap 13% low and 23% (31 cases, and 1 with no value). Over amorphous materials of all sorts, they were 1% high and 2% for 50 bond lengths, and 1% high and 13% for 53 coordination numbers. No formation energy or thermal conductivity was compared.", "properties": {"density": {"bar": "met", "least_change_taken_as_resolved": "12%"}, "Young's modulus": {"bar": "missed, with an error in a change of 21% (23% among films), against a bar of 11% and 64% for predicting no change", "least_change_taken_as_resolved": "26%"}, "refractive index": {"bar": "missed, with an error in a change of 4.1% among films, against a bar of 3.5% and 19% for predicting no change", "least_change_taken_as_resolved": "7%"}, "dielectric constant κ": {"bar": "missed, with an error in a change of 37% (45% among films), against a bar of 15% and 90% for predicting no change", "least_change_taken_as_resolved": "57%"}, "Tauc gap": {"bar": "missed, with an error in a change of 23%, against a bar of 9% and 39% for predicting no change", "least_change_taken_as_resolved": "26%"}, "mean bond length": {"bar": "missed, with an error in a change of 2.7% among films, against a bar of 2% and 22% for predicting no change", "least_change_taken_as_resolved": "4%"}, "mean coordination number": {"bar": "missed, with an error in a change of 13% (15% among films), against a bar of 10% and 69% for predicting no change", "least_change_taken_as_resolved": "17%"}}}, "atoms_in_the_cell": {"Hf": 8, "O": 71, "Ta": 22}, "density_g_per_cm3": 7.991, "youngs_modulus_gpa": 120.298, "mean_coordination": 5.9, "mean_bond_length_angstrom": 2.009, "formation_energy_ev_per_atom": -3.194, "bulk_modulus_gpa": 77.318, "shear_modulus_gpa": 48.48, "failures": [], "structure_from_the_learned_potential": {"cubic_cell_side_angstrom": 11.142, "positions_angstrom": {"Hf": [[4.87, 5.532, 1.766], [3.694, 5.658, 6.846], [1.145, 2.316, 1.782], [2.929, 3.622, 9.743], [7.333, 0.799, 9.902], [4.41, 1.931, 1.369], [1.342, 5.815, 3.735], [10.431, 1.476, 8.797]], "O": [[4.895, 9.727, 4.495], [9.927, 9.365, 10.188], [6.249, 8.815, 10.358], [1.199, 4.477, 10.56], [8.485, 9.257, 6.074], [4.074, 0.131, 0.168], [8.862, 5.636, 3.059], [9.235, 0.359, 2.056], [2.155, 10.258, 8.536], [2.196, 10.477, 3.783], [10.886, 9.116, 1.438], [9.355, 5.241, 0.505], [6.216, 5.368, 0.137], [0.822, 0.164, 1.499], [1.957, 5.561, 5.648], [8.61, 6.705, 5.742], [6.218, 2.264, 4.61], [0.318, 0.409, 10.186], [7.518, 2.996, 10.379], [5.459, 0.467, 8.987], [6.121, 9.548, 1.779], [2.588, 2.45, 0.428], [1.8, 8.019, 3.562], [2.143, 4.417, 7.868], [4.735, 7.385, 0.99], [10.149, 4.76, 6.629], [6.499, 1.229, 0.683], [3.774, 9.203, 9.886], [2.834, 1.791, 2.867], [2.523, 9.159, 6.266], [8.084, 7.359, 8.564], [10.725, 6.633, 4.55], [8.032, 10.409, 0.175], [9.374, 0.747, 5.562], [5.347, 0.63, 2.725], [7.816, 10.203, 8.721], [1.336, 0.389, 6.128], [5.078, 3.546, 2.454], [8.425, 1.421, 8.171], [10.237, 3.417, 9.515], [10.357, 10.799, 7.703], [5.986, 5.725, 3.385], [7.306, 4.671, 8.454], [4.871, 2.89, 10.616], [0.268, 6.55, 1.831], [3.522, 5.058, 0.112], [4.594, 4.317, 5.58], [3.17, 7.073, 8.204], [10.352, 2.69, 1.273], [0.28, 2.446, 7.384], [2.904, 9.248, 1.283], [2.878, 1.731, 9.007], [0.075, 4.236, 4.485], [6.629, 0.12, 6.305], [1.71, 7.284, 10.721], [0.229, 1.498, 3.688], [3.934, 7.074, 5.264], [8.938, 3.09, 3.987], [2.003, 2.91, 5.395], [9.248, 1.238, 10.611], [4.544, 4.574, 8.689], [7.593, 0.201, 3.772], [3.968, 0.957, 5.34], [0.63, 8.299, 8.091], [5.729, 6.478, 7.043], [11.056, 9.257, 5.396], [7.476, 4.614, 5.581], [2.982, 6.003, 2.426], [1.297, 4.305, 2.176], [8.428, 7.634, 0.462], [9.062, 8.289, 3.148]], "Ta": [[8.116, 8.641, 10.001], [7.17, 11.081, 1.893], [2.186, 8.233, 9.16], [5.963, 4.117, 4.427], [1.428, 9.579, 2.266], [9.485, 1.342, 3.819], [0.803, 9.947, 6.998], [5.66, 0.414, 4.664], [1.794, 5.65, 0.694], [3.701, 0.138, 9.457], [7.445, 6.079, 7.25], [10.292, 10.766, 0.315], [9.584, 8.182, 4.919], [3.318, 8.688, 4.721], [9.327, 3.466, 11.065], [6.041, 4.229, 9.89], [2.233, 1.217, 4.677], [9.437, 4.925, 4.821], [8.339, 10.936, 6.963], [9.527, 6.816, 1.765], [4.791, 9.074, 0.461], [0.826, 3.979, 6.494]]}}, "structure_relaxed_by_dft": {"cubic_cell_side_angstrom": 11.079, "positions_angstrom": {"Hf": [[4.879, 5.488, 1.74], [3.698, 5.597, 6.831], [1.146, 2.239, 1.701], [2.932, 3.559, 9.652], [7.269, 0.819, 9.873], [4.413, 1.875, 1.353], [1.345, 5.757, 3.705], [10.377, 1.526, 8.781]], "O": [[4.925, 9.651, 4.515], [9.921, 9.354, 10.122], [6.221, 8.727, 10.262], [1.209, 4.37, 10.49], [8.461, 9.257, 6.099], [4.053, 0.08, 0.173], [8.834, 5.729, 2.998], [9.164, 0.309, 2.052], [2.014, 10.201, 8.555], [2.201, 10.385, 3.778], [10.747, 8.932, 1.499], [9.456, 5.294, 0.525], [6.238, 5.349, 0.138], [0.768, 0.059, 1.545], [1.938, 5.573, 5.638], [8.496, 6.709, 5.637], [6.213, 2.244, 4.562], [0.36, 0.554, 10.229], [7.494, 2.997, 10.412], [5.412, 0.425, 8.946], [6.043, 9.401, 1.769], [2.613, 2.359, 0.377], [1.852, 7.915, 3.613], [2.126, 4.393, 7.828], [4.615, 7.278, 0.865], [10.049, 4.849, 6.572], [6.464, 1.197, 0.716], [3.728, 9.135, 9.772], [2.816, 1.748, 2.816], [2.549, 9.148, 6.31], [8.112, 7.301, 8.497], [10.66, 6.669, 4.479], [7.968, 10.32, 0.185], [9.295, 0.863, 5.524], [5.298, 0.569, 2.722], [7.789, 10.185, 8.684], [1.325, 0.412, 6.108], [5.08, 3.506, 2.428], [8.361, 1.481, 8.155], [10.169, 3.439, 9.503], [10.295, 10.792, 7.683], [5.972, 5.721, 3.363], [7.314, 4.574, 8.412], [4.883, 2.813, 10.514], [0.378, 6.504, 1.857], [3.538, 4.955, 0.103], [4.539, 4.259, 5.514], [3.156, 7.015, 8.159], [10.255, 2.637, 1.321], [0.226, 2.485, 7.321], [2.868, 9.146, 1.287], [2.839, 1.702, 8.878], [0.038, 4.236, 4.444], [6.559, 0.161, 6.333], [1.652, 7.188, 10.637], [0.233, 1.494, 3.66], [3.971, 7.038, 5.312], [8.835, 3.134, 3.854], [1.956, 2.945, 5.34], [9.182, 1.198, 10.557], [4.53, 4.529, 8.612], [7.545, 0.174, 3.776], [3.927, 0.988, 5.313], [0.586, 8.194, 7.959], [5.748, 6.389, 7.053], [10.999, 9.265, 5.304], [7.446, 4.575, 5.54], [2.997, 5.901, 2.426], [1.303, 4.206, 2.147], [8.434, 7.608, 0.424], [8.898, 8.359, 3.134]], "Ta": [[8.084, 8.613, 9.893], [7.101, 10.935, 1.908], [2.113, 8.151, 9.084], [5.925, 4.086, 4.374], [1.41, 9.428, 2.318], [9.412, 1.38, 3.751], [0.767, 9.897, 6.948], [5.615, 0.41, 4.679], [1.803, 5.556, 0.687], [3.645, 0.112, 9.396], [7.47, 5.993, 7.207], [10.221, 10.728, 0.33], [9.488, 8.192, 4.88], [3.332, 8.639, 4.761], [9.277, 3.528, 11.068], [6.025, 4.201, 9.83], [2.178, 1.251, 4.643], [9.335, 4.96, 4.713], [8.304, 10.967, 6.928], [9.584, 6.977, 1.755], [4.741, 8.985, 0.407], [0.772, 4.037, 6.455]]}}, "run_times": ["melt and quench on the learned potential PET-MAD-S 1.6 (with VASP's single points, to correct its pressure), 6 runs (98 to 101 atoms): 5,950 to 6,920 s each on 4 vCPUs (AMD EPYC).", "r²SCAN+rVV10 relaxation in VASP, 6 runs (98 to 101 atoms): 544 to 2,208 s each on 16 vCPUs (AMD EPYC, Intel Xeon).", "r²SCAN response to a field in VASP, 4 runs (98 to 101 atoms): 1,351 to 2,554 s each on 16 vCPUs (AMD EPYC, Intel Xeon).", "r²SCAN+rVV10 force constants in VASP, 4 runs (98 to 101 atoms): 688 to 863 s each on 16 vCPUs (AMD EPYC).", "r²SCAN+rVV10 elastic constants in VASP, 6 runs (98 to 101 atoms): 892 to 2,229 s each on 16 vCPUs (AMD EPYC, Intel Xeon).", "HSE06 levels in VASP, 4 runs (98 to 101 atoms): 220 to 364 s each on 16 vCPUs (AMD EPYC, Intel Xeon).", "r²SCAN optical spectrum in VASP, 4 runs (98 to 101 atoms): 590 to 895 s each on 16 vCPUs (AMD EPYC)."]}